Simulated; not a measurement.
{"material": "amorphous SiO₂/largely crystalline HfO₂ with an oxide layer of 75% Ga and 25% Mo", "family": "dipole layers between amorphous silica and largely crystalline hafnia", "design": {"dopant": "Mo", "codopant": "Ga", "share": 75}, "added_cations_1e14_per_cm2": {"Ga": 5.44, "Mo": 1.81}, "method": "Learned potentials made this structure. NEP89 quenched the two films, and PET-MAD relaxed them, and then, with every mass set to 25 u, melted the middle of the stack at 5000 K, held it at 3200 K for 4.5 ps, cooled it to 1400 K in 9 ps and then to 100 K, and relaxed it. r²SCAN at 500 eV (PAW, Γ point, dipole correction) then relaxed it for up to 12 steps, towards 0.12 eV/Å. Atoms tagged 0 stayed where the potentials put them, and those tagged 2 moved as one body. The undoped stacks' and crystalline oxides' values were calculated beforehand in the DFT code, with the same PAW files. A threshold shift is the vacuum step of a blank, which is the same stack with a layer of HfO₂, less this stack's.", "check_against_measurements": "This method missed its check: for six elements, differences between mean shifts were 0.32 V off, where 0.25 was allowed and predicting no change gives 0.44. That supports a large change's direction, and not its size. The other quantities are unchecked. No measured shift was compared for Ga. No measured shift was compared for Mo.", "limits": "There is no silicon channel, gate metal or fixed charge, and the layer was put at the interface by hand. The potentials have no explicit long-range electrostatics. PET-MAD's energies favour large dipoles more than r²SCAN's do, so it probably exaggerates differences between layers. The slab's free faces can set its gap. The melt's height is fixed by an assumed volume for each oxide, which the added thickness mostly repeats.", "note": "This is one small glass. Its step scatters from glass to glass by 0.6 to 1.2 V, depending on the layer, so only the mean of many is a prediction. A state's shares are as the DFT code divides it among the atoms, and another division would give other shares.", "zero_of_the_shifts": "The blank only adds HfO₂ to HfO₂, which should shift nothing, yet its vacuum step lies 0.26 ± 0.05 V from that of the stack with no layer, for an unknown cause. So the zero of these shifts is unsure by about that much, and those from the blank were mostly more negative than the measured ones.", "threshold_shift_of_all_cells_V": {"mean": 0.204, "standard_error": 0.068, "cells": 126, "mean_from_the_stack_with_no_layer": 0.467}, "r2SCAN": {"vacuum_step_hafnia_less_silica_eV": -1.666, "slab_gap_eV": 2.757, "highest_filled_state_shares": {"Si": 0.0, "O": 0.95, "Hf": 0.05, "Ga": 0.0, "Mo": 0.0}, "lowest_empty_state_shares": {"Si": 0.0, "O": 0.38, "Hf": 0.03, "Ga": 0.02, "Mo": 0.57}, "threshold_shift_V": -0.736, "largest_force_left_eV_per_angstrom": 0.116, "dopants": {"Ga": {"effective_coordination_number": 3.87, "oxygen_bond_angstrom": 1.852, "share_of_its_oxygens_on_Si": 0.5, "share_of_its_oxygens_on_Hf": 0.5}, "Mo": {"effective_coordination_number": 4.08, "oxygen_bond_angstrom": 1.802, "share_of_its_oxygens_on_Si": 0.2, "share_of_its_oxygens_on_Hf": 0.4}}, "Si_O_Si_bridges": 38, "oxygens_on_one_Si": 20, "O_O_bonds": 0}, "structure_from_the_learned_potentials": {"cell_angstrom": [10.5, 10.5, 29.0], "elements": "Si O O O O O Si Si Si O O Si O O O O Si O Si O O Si Si O O O Si O O Si O O Si Si O Si O Si O O Si Si Si O O O O O Si O O O O O O O O O Si O O O Si O Si O Si O O O Si O Hf Hf Hf O O O O O O O O O O O O Hf Hf Hf O O Hf Hf Hf O Hf Hf O Hf Hf O O O O O Hf O O O Hf Hf O Hf O O O Hf O Hf O O O O O O O O Hf O O O O O O Hf Hf Hf O Hf O O O O O Ga Ga O O Mo O O O Ga O O Ga O O Mo O Ga Ga O O O O", "tags": "11100010111010010101100000010100011110001100100101010010101101101001010122221122211221111112112221212121112211112111221221111222221221212221112211111111111111111111111", "positions_angstrom": [[9.221, 5.788, 11.198], [8.925, 5.064, 9.791], [4.631, 9.722, 10.23], [1.648, 9.165, 5.596], [3.771, 7.743, 5.219], [7.476, 1.032, 5.86], [4.001, 1.695, 12.881], [8.667, 5.42, 8.273], [4.959, 8.127, 16.777], [2.473, 1.276, 13.092], [6.485, 3.609, 10.88], [5.131, 8.196, 6.006], [0.044, 0.145, 12.774], [7.151, 5.95, 8.153], [3.136, 3.356, 7.162], [9.802, 8.873, 10.998], [9.757, 3.975, 6.25], [7.783, 9.424, 12.62], [4.71, 3.02, 7.134], [4.302, 2.156, 11.333], [1.805, 4.316, 9.371], [0.182, 9.459, 6.212], [2.316, 7.725, 5.915], [6.136, 0.165, 7.882], [9.752, 8.157, 5.875], [8.655, 4.036, 7.439], [6.038, 0.501, 6.322], [1.998, 9.424, 11.178], [9.465, 2.635, 5.445], [1.519, 4.688, 10.952], [4.958, 1.707, 6.196], [1.26, 6.576, 5.496], [10.224, 6.617, 6.06], [3.482, 8.761, 10.925], [4.473, 2.773, 13.97], [5.5, 2.475, 10.242], [4.669, 8.537, 15.266], [5.891, 5.716, 7.164], [1.317, 1.88, 8.463], [0.708, 3.971, 6.967], [6.059, 10.215, 9.476], [5.233, 4.04, 14.685], [0.189, 0.71, 8.622], [9.818, 6.382, 7.632], [8.896, 2.288, 10.902], [0.458, 9.828, 7.788], [9.933, 0.17, 5.497], [6.371, 1.109, 10.203], [9.016, 1.282, 6.213], [0.984, 3.368, 11.742], [6.062, 6.858, 5.99], [0.189, 0.549, 10.196], [9.345, 1.273, 7.834], [4.539, 5.926, 8.055], [3.452, 7.526, 9.888], [2.402, 7.455, 7.525], [8.187, 7.052, 11.269], [9.585, 5.311, 5.322], [0.446, 9.955, 11.334], [2.892, 5.248, 11.571], [4.741, 8.423, 7.576], [3.827, 8.112, 12.441], [9.562, 0.569, 19.175], [5.104, 2.772, 8.678], [8.205, 8.662, 11.204], [5.697, 9.625, 5.499], [1.774, 3.389, 8.033], [0.351, 5.843, 11.138], [5.662, 4.224, 6.564], [9.085, 4.907, 18.873], [3.788, 7.325, 8.332], [7.233, 9.179, 9.983], [4.462, 4.547, 23.342], [7.962, 9.799, 23.36], [6.212, 1.882, 22.245], [7.962, 0.767, 21.967], [2.612, 7.432, 20.102], [6.146, 10.009, 19.961], [6.213, 8.505, 23.729], [4.463, 3.294, 21.757], [7.965, 8.549, 21.774], [0.657, 8.362, 17.844], [5.452, 9.448, 17.664], [6.21, 5.694, 23.774], [6.208, 0.448, 23.781], [3.729, 7.736, 17.852], [6.27, 2.12, 20.069], [0.802, 9.945, 16.383], [4.538, 8.734, 19.656], [0.887, 4.156, 16.428], [4.627, 4.278, 16.165], [4.462, 0.766, 21.96], [9.812, 6.607, 18.18], [0.738, 2.298, 13.341], [4.461, 9.801, 23.356], [0.961, 0.768, 21.96], [0.962, 4.548, 23.347], [7.96, 3.443, 19.366], [4.464, 8.546, 21.773], [6.277, 0.784, 18.386], [7.96, 4.547, 23.345], [2.583, 0.119, 16.667], [2.712, 0.451, 23.778], [1.372, 3.601, 14.622], [4.547, 1.837, 18.152], [8.214, 7.7, 18.024], [2.713, 7.137, 22.254], [9.708, 3.255, 23.72], [9.404, 1.989, 19.894], [7.528, 2.254, 17.618], [4.534, 3.286, 19.676], [1.049, 8.966, 19.738], [9.715, 8.507, 23.73], [7.841, 8.663, 19.673], [9.555, 3.588, 16.392], [6.786, 1.828, 12.738], [7.962, 6.022, 21.962], [9.711, 1.885, 22.249], [3.893, 4.996, 18.779], [9.713, 7.138, 22.255], [2.714, 5.696, 23.775], [2.867, 2.229, 20.113], [10.45, 6.228, 15.862], [9.87, 7.379, 20.058], [6.806, 3.582, 14.91], [2.713, 3.255, 23.712], [0.957, 3.295, 21.763], [9.713, 0.45, 23.781], [2.712, 1.884, 22.243], [7.961, 3.295, 21.76], [5.015, 5.346, 13.736], [9.712, 5.695, 23.775], [0.963, 6.02, 21.961], [9.136, 2.535, 13.615], [0.962, 8.546, 21.773], [8.269, 2.42, 15.541], [0.962, 9.802, 23.356], [6.212, 7.138, 22.253], [6.21, 3.253, 23.714], [2.563, 1.272, 18.298], [6.143, 7.476, 20.083], [6.253, 4.379, 18.869], [4.463, 6.02, 21.956], [2.712, 8.508, 23.727], [2.21, 6.508, 14.191], [3.58, 6.103, 12.971], [6.587, 0.136, 13.387], [1.747, 2.83, 17.515], [10.249, 0.902, 15.412], [7.94, 3.047, 12.025], [9.933, 8.776, 15.205], [1.804, 8.998, 14.682], [1.22, 5.635, 17.919], [2.697, 6.33, 18.609], [2.821, 9.98, 19.552], [5.896, 6.831, 16.866], [3.545, 9.2, 14.038], [8.242, 10.445, 18.436], [4.707, 0.157, 13.325], [0.616, 7.299, 14.574], [10.199, 7.116, 13.181], [5.369, 5.242, 17.506], [9.313, 10.214, 14.177], [9.742, 9.877, 20.255], [7.67, 0.384, 14.872], [8.617, 4.769, 12.33], [0.477, 0.426, 18.346]]}, "structure_after_r2SCAN": {"cell_angstrom": [10.5, 10.5, 29.0], "elements": "Si O O O O O Si Si Si O O Si O O O O Si O Si O O Si Si O O O Si O O Si O O Si Si O Si O Si O O Si Si Si O O O O O Si O O O O O O O O O Si O O O Si O Si O Si O O O Si O Hf Hf Hf O O O O O O O O O O O O Hf Hf Hf O O Hf Hf Hf O Hf Hf O Hf Hf O O O O O Hf O O O Hf Hf O Hf O O O Hf O Hf O O O O O O O O Hf O O O O O O Hf Hf Hf O Hf O O O O O Ga Ga O O Mo O O O Ga O O Ga O O Mo O Ga Ga O O O O", "tags": "11100010111010010101100000010100011110001100100101010010101101101001010122221122211221111112112221212121112211112111221221111222221221212221112211111111111111111111111", "positions_angstrom": [[9.348, 5.859, 11.162], [8.949, 5.119, 9.793], [4.77, 9.77, 10.18], [1.648, 9.165, 5.596], [3.771, 7.743, 5.219], [7.476, 1.032, 5.86], [4.301, 1.815, 12.858], [8.667, 5.42, 8.273], [5.706, 8.387, 16.408], [2.8, 1.321, 13.103], [6.656, 3.685, 10.768], [5.131, 8.196, 6.006], [0.325, 0.169, 12.701], [7.151, 5.95, 8.153], [3.136, 3.356, 7.162], [9.991, 8.867, 10.925], [9.757, 3.975, 6.25], [8.072, 9.524, 12.615], [4.71, 3.02, 7.134], [4.484, 2.296, 11.315], [1.889, 4.38, 9.301], [0.182, 9.459, 6.212], [2.316, 7.725, 5.915], [6.136, 0.165, 7.882], [9.752, 8.157, 5.875], [8.655, 4.036, 7.439], [6.038, 0.501, 6.322], [2.169, 9.512, 11.082], [9.465, 2.635, 5.445], [1.655, 4.738, 10.879], [4.958, 1.707, 6.196], [1.26, 6.576, 5.496], [10.224, 6.617, 6.06], [3.631, 8.823, 10.862], [4.844, 2.872, 13.936], [5.643, 2.544, 10.19], [5.354, 8.804, 14.91], [5.891, 5.716, 7.164], [1.317, 1.88, 8.463], [0.708, 3.971, 6.967], [6.189, 10.265, 9.471], [5.623, 4.223, 14.464], [0.189, 0.71, 8.622], [9.818, 6.382, 7.632], [9.096, 2.462, 10.661], [0.458, 9.828, 7.788], [9.933, 0.17, 5.497], [6.512, 1.176, 10.156], [9.016, 1.282, 6.213], [1.194, 3.371, 11.609], [6.062, 6.858, 5.99], [0.221, 0.573, 10.189], [9.345, 1.273, 7.834], [4.539, 5.926, 8.055], [3.515, 7.561, 9.882], [2.402, 7.455, 7.525], [8.34, 7.129, 11.305], [9.585, 5.311, 5.322], [0.613, 9.968, 11.265], [3.008, 5.341, 11.498], [4.741, 8.423, 7.576], [4.044, 8.193, 12.346], [10.273, 0.889, 18.829], [5.104, 2.772, 8.678], [8.395, 8.736, 11.192], [5.697, 9.625, 5.499], [1.774, 3.389, 8.033], [0.464, 5.865, 11.055], [5.662, 4.224, 6.564], [9.817, 5.192, 18.543], [3.788, 7.325, 8.332], [7.389, 9.259, 9.997], [5.196, 4.89, 22.949], [8.696, 10.142, 22.967], [6.946, 2.226, 21.852], [8.696, 1.11, 21.575], [3.33, 7.762, 19.709], [6.844, 10.328, 19.579], [6.947, 8.848, 23.337], [5.197, 3.637, 21.364], [8.7, 8.892, 21.382], [1.376, 8.642, 17.493], [6.193, 9.713, 17.282], [6.944, 6.037, 23.382], [6.942, 0.791, 23.388], [4.474, 8.001, 17.468], [6.97, 2.432, 19.696], [1.408, 10.232, 16.085], [5.256, 9.028, 19.264], [1.462, 4.427, 16.092], [5.085, 4.619, 15.936], [5.196, 1.11, 21.567], [10.499, 6.898, 17.85], [1.074, 2.357, 13.259], [5.195, 10.144, 22.964], [1.695, 1.111, 21.568], [1.696, 4.891, 22.955], [8.659, 3.758, 19.045], [5.198, 8.889, 21.381], [6.967, 1.072, 18.003], [8.694, 4.89, 22.953], [3.208, 0.423, 16.24], [3.446, 0.794, 23.385], [1.875, 3.77, 14.317], [5.258, 2.146, 17.736], [8.923, 8.014, 17.675], [3.447, 7.48, 21.862], [10.442, 3.598, 23.328], [10.127, 2.319, 19.518], [8.191, 2.558, 17.322], [5.248, 3.597, 19.292], [1.768, 9.305, 19.366], [10.449, 8.85, 23.338], [8.564, 8.999, 19.298], [10.125, 3.833, 16.017], [7.132, 1.878, 12.609], [8.696, 6.365, 21.569], [10.445, 2.228, 21.856], [4.616, 5.35, 18.511], [10.447, 7.481, 21.863], [3.448, 6.038, 23.382], [3.595, 2.532, 19.708], [10.759, 6.424, 15.682], [10.598, 7.719, 19.702], [7.208, 3.81, 14.649], [3.447, 3.598, 23.32], [1.691, 3.638, 21.371], [10.447, 0.793, 23.389], [3.446, 2.227, 21.851], [8.695, 3.638, 21.367], [5.332, 5.431, 13.42], [10.446, 6.038, 23.383], [1.697, 6.363, 21.568], [9.484, 2.618, 13.362], [1.696, 8.888, 21.381], [8.74, 2.714, 15.279], [1.696, 10.145, 22.963], [6.946, 7.48, 21.861], [6.945, 3.596, 23.322], [3.288, 1.582, 17.88], [6.873, 7.796, 19.699], [6.974, 4.682, 18.47], [5.197, 6.363, 21.564], [3.446, 8.85, 23.335], [2.593, 6.585, 14.211], [3.815, 6.185, 12.836], [6.918, 0.246, 13.401], [2.325, 3.101, 17.177], [10.735, 1.152, 15.162], [8.162, 3.152, 11.843], [10.412, 9.003, 15.101], [2.288, 9.124, 14.518], [1.928, 5.954, 17.495], [3.388, 6.638, 18.225], [3.556, 10.296, 19.124], [6.645, 7.092, 16.448], [3.992, 9.368, 13.888], [8.962, 10.77, 18.077], [5.064, 0.31, 13.188], [1.021, 7.506, 14.454], [10.69, 7.35, 13.015], [6.037, 5.562, 17.162], [9.643, 10.384, 14.124], [10.453, 10.211, 19.916], [8.051, 0.598, 14.841], [8.791, 4.856, 12.324], [1.201, 0.708, 18.032]]}, "run_times": ["melt and quench of 2 cells with the learned potential PET-MAD, 64 runs (167 atoms): 2,276 to 6,122 s each on 4 vCPUs (AMD EPYC, Intel Xeon).", "r²SCAN relaxation, 128 runs (167 atoms): 87 to 890 s each on 16 vCPUs (AMD EPYC, Intel Xeon).", "HSE06 single point, 4 runs (167 atoms): 673 to 1,024 s each on 16 vCPUs (AMD EPYC, Intel Xeon)."]}